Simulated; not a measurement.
{"formula": "CaNi4Zn8", "space_group": "I4/mmm", "property": "electric field gradients and quadrupole couplings", "method": {"name": "r²SCAN", "program": "our DFT code", "known_error": "In our tests on 74 crystals, 83 quadrupole couplings of various elements lay typically 10% from the measured ones, and within 25% four times in five, though small ones can be far off."}, "notes": ["The gradients are for atoms at rest. Vzz is the tensor's principal value of largest size. A coupling is the size of eQVzz/h, for the isotope's tabulated quadrupole moment Q (Stone, IAEA, INDC(NDS)-0833, 2021). A site's number counts its element's sites in the structure's order.", "The gradient at Ni is less sure than the known error says. In our repeats of gradients over 0.3 × 10²¹ V/m² that passed our other checks, our DFT code's and VASP's sizes differed by over a quarter at 17 of 48 sites of Ni and 12 of 44 of Ir, against 4% of all others."], "caution": "Some of these results are doubtful; see the notes after them.", "structure": {"cell": {"a": 8.47, "c": 5.009}, "sites": [["Ca", "2a", 0, 0, 0], ["Ni", "8f", 0.25, 0.25, 0.25], ["Zn", "8i", 0.3398, 0, 0], ["Zn", "8j", 0.2729, 0.5, 0]], "relaxed_in": "r²SCAN", "starting_structure": "a calculated one from the Open Quantum Materials Database"}, "values": {"sites": {"Ca": {"Vzz_1e21_V_per_m2": 2.3, "asymmetry": 0.0, "isotope": "43Ca", "quadrupole_coupling_size_MHz": 2.27, "highest_NQR_line_MHz": 0.487}, "Ni": {"Vzz_1e21_V_per_m2": -3.27, "asymmetry": 0.02, "isotope": "61Ni", "quadrupole_coupling_size_MHz": 12.8, "highest_NQR_line_MHz": 6.4}, "Zn1": {"Vzz_1e21_V_per_m2": -6.33, "asymmetry": 0.74, "Vzz_axis": "at right angles to c", "isotope": "67Zn", "quadrupole_coupling_size_MHz": 18.7, "highest_NQR_line_MHz": 5.15}, "Zn2": {"Vzz_1e21_V_per_m2": -7.1, "asymmetry": 0.7, "Vzz_axis": "at right angles to c", "isotope": "67Zn", "quadrupole_coupling_size_MHz": 20.9, "highest_NQR_line_MHz": 5.83}}}, "ground_state": {"method": "r²SCAN", "program": "our DFT code", "energy_above_hull_meV_per_atom": 9, "magnetic_order": "none"}, "notes_on_the_results": {"notes": ["At Ca and Ni, a coarser mesh of k-points may change the gradient by up to a quarter, or by 0.04 × 10²¹ V/m² where it is small."]}, "run_times": {"this_property": ["Our DFT code, r²SCAN single point with electric field gradients (13 atoms, 1,215 k-points): 16 s on 16 vCPUs (AMD EPYC).", "Our DFT code, r²SCAN single point with electric field gradients (13 atoms, 500 k-points): 26 s on 4 vCPUs (AMD EPYC).", "Together these used 6.0 vCPU-minutes."]}}